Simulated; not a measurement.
{"material": "ZrNCl on phosphorene", "family": "stacked monolayers of unlike semiconductors", "design": {"first": "phosphorene", "second": "ZrNCl"}, "what": "The band offsets of one monolayer on another. The barrier for an electron is the second sheet's conduction edge less the first's, and for a hole the first's valence edge less the second's. Where a sheet's two faces are of different elements, the one named last faces the other sheet. A polar sheet's free structure may be given either way up. No sheet's stability was tested. Structures are Cartesian, in Å.", "method": "Each free sheet is relaxed in r²SCAN+rVV10 within its structure type, after a rough relaxation in PBEsol. Its band edges against the vacuum are HSE06's, with r²SCAN's shift by spin–orbit coupling. A slightly strained common cell, relaxed in r²SCAN+rVV10, adds the dipole that joining makes. It stands for a twisted or incommensurate stack, on which the spacing and binding depend. The sheets' mixing of states and screening of each other are left out, as are excitons, and an alloy is one ordered cell. All is in VASP, without spin polarisation.", "check_against_measurements": {"summary": "No barrier for electrons was scored against a measurement in this family. Five between dichalcogenides of Mo, W or Pt were missed by 0.07 eV on average (Baranowski 2017, Li 2021, Catanzaro 2023, Zhao 2024, Zhang 2025). The one that was found for another sheet, from MoS₂ into BN, is converted from two measurements for holes that disagree (Xing 2020, Huberich 2026), and the calculation is 1.3 eV under their mean. The barrier for holes failed its check, mostly through doubtful measurements that it missed by up to 2.8 eV, as from WSe₂ into SnS₂ (Zribi 2019). It was 0.4 to 0.5 eV too small into BN from three dichalcogenides (Ulstrup 2019, Sushko 2020, Magorrian 2022), and 0.4 too large from MoSe₂ into PbI₂ (Xiao 2020). From WS₂ into GaS it is 0.97 eV, against 0.58 for stoichiometric GaS and 0.92 for a sulphur-poor film (Lu 2021). The least change below is a guess from those misses. No binding energy was checked.", "properties": {"barrier for electrons": {"bar": "unchecked", "least_change_taken_as_resolved": "0.6 eV"}}, "failed": {"barrier for holes": "an error in a change of 1.12 eV, against a bar of 0.35 and 1.07 for predicting no change, mostly through three doubtful measurements among nine"}}, "first": {"name": "phosphorene", "formula": "P", "structure_type": "puckered, like black phosphorus", "edges_against_the_facing_vacuum_eV": {"r2SCAN": {"valence": -5.189, "conduction": -4.121}, "HSE06": {"valence": -5.442, "conduction": -3.887}, "HSE06_with_spin_orbit_shift": {"valence": -5.441, "conduction": -3.887}}, "edges_in_this_cell's_zone": ["0.09 Å⁻¹ from Γ", "Γ"], "gap_eV": 1.554, "least_direct_gap_eV": 1.555, "vacuum_rise_from_far_to_facing_side_eV": 0.0, "before_relaxing": {"symbols": ["P", "P", "P", "P"], "cell": [[3.2956, 0.0, 0.0], [0.0, 4.5368, 0.0], [0.0, 0.0, 16.0972]], "positions": [[0.0, 0.362944, 9.0972], [1.6478, 1.905456, 9.0972], [1.6478, 2.631344, 7.0], [0.0, -0.362944, 7.0]]}, "relaxed": {"symbols": ["P", "P", "P", "P"], "cell": [[3.280529, 0.0, 0.0], [0.0, 4.582374, 0.0], [0.0, 0.0, 16.082284]], "positions": [[0.0, 0.414175, 9.082284], [1.640265, 1.877012, 9.082284], [1.640265, 2.705361, 7.0], [0.0, 4.168199, 7.0]]}}, "second": {"name": "ZrNCl", "formula": "ZrNCl", "structure_type": "like β-ZrNCl", "edges_against_the_facing_vacuum_eV": {"r2SCAN": {"valence": -6.923, "conduction": -4.716}, "HSE06": {"valence": -7.365, "conduction": -4.481}, "HSE06_with_spin_orbit_shift": {"valence": -7.365, "conduction": -4.483}}, "edges_in_this_cell's_zone": ["Γ", "K"], "gap_eV": 2.881, "least_direct_gap_eV": 3.187, "vacuum_rise_from_far_to_facing_side_eV": -0.0, "before_relaxing": {"symbols": ["Cl", "Zr", "N", "N", "Zr", "Cl"], "cell": [[3.62, 0.0, 0.0], [-1.81, 3.135012, 0.0], [0.0, 0.0, 20.143708]], "positions": [[1.81, 1.045004, 7.0], [0.0, 0.0, 8.771854], [-0.0, 2.090008, 9.221854], [0.0, 0.0, 10.921854], [-0.0, 2.090008, 11.371854], [1.81, 1.045004, 13.143708]]}, "relaxed": {"symbols": ["Cl", "Zr", "N", "N", "Zr", "Cl"], "cell": [[3.605669, 0.0, 0.0], [-1.802835, 3.122601, 0.0], [0.0, 0.0, 20.232315]], "positions": [[1.802835, 1.040867, 7.0], [0.0, -0.0, 8.803427], [0.0, 2.081734, 9.259078], [0.0, -0.0, 10.973237], [0.0, 2.081734, 11.428889], [1.802835, 1.040867, 13.232315]]}}, "alignment": "type II, with electrons in ZrNCl and holes in phosphorene, 0.86 eV apart", "barriers_from_first_into_second_eV": {"electron": -0.699, "hole": 2.026}, "stack": {"principal_strains": [[0.0174, -0.0172], [0.0181, -0.0166]], "spacing_A": 3.444, "rigid_binding_meV_per_A2": 14.19, "rise_of_second_sheet_by_the_dipole_eV": -0.103, "before_relaxing": {"symbols": ["P", "P", "P", "P", "P", "P", "P", "P", "P", "P", "P", "P", "P", "P", "P", "P", "P", "P", "P", "P", "P", "P", "P", "P", "P", "P", "P", "P", "P", "P", "P", "P", "P", "P", "P", "P", "Cl", "Zr", "N", "N", "Zr", "Cl", "Cl", "Zr", "N", "N", "Zr", "Cl", "Cl", "Zr", "N", "N", "Zr", "Cl", "Cl", "Zr", "N", "N", "Zr", "Cl", "Cl", "Zr", "N", "N", "Zr", "Cl", "Cl", "Zr", "N", "N", "Zr", "Cl", "Cl", "Zr", "N", "N", "Zr", "Cl", "Cl", "Zr", "N", "N", "Zr", "Cl", "Cl", "Zr", "N", "N", "Zr", "Cl", "Cl", "Zr", "N", "N", "Zr", "Cl", "Cl", "Zr", "N", "N", "Zr", "Cl", "Cl", "Zr", "N", "N", "Zr", "Cl"], "cell": [[9.691821, 0.0, 0.0], [3.007035, 13.958407, 0.0], [0.0, 0.0, 25.662599]], "positions": [[9.549509, 8.885064, 9.082284], [7.957995, 7.399744, 9.082284], [7.971467, 6.558664, 7.0], [9.610561, 5.073343, 7.0], [9.624033, 4.232262, 9.082284], [8.032519, 2.746942, 9.082284], [8.045991, 1.905862, 7.0], [9.685085, 0.420541, 7.0], [6.318902, 8.885064, 9.082284], [4.727388, 7.399744, 9.082284], [4.74086, 6.558664, 7.0], [6.379954, 5.073343, 7.0], [6.393426, 4.232262, 9.082284], [4.801912, 2.746942, 9.082284], [4.815384, 1.905862, 7.0], [6.454478, 0.420541, 7.0], [9.474985, 13.537867, 9.082284], [7.883471, 12.052547, 9.082284], [7.896943, 11.211467, 7.0], [9.536037, 9.726146, 7.0], [3.088295, 8.885064, 9.082284], [11.188602, 7.399744, 9.082284], [1.510253, 6.558664, 7.0], [3.149347, 5.073343, 7.0], [3.162819, 4.232262, 9.082284], [1.571305, 2.746942, 9.082284], [1.584777, 1.905862, 7.0], [3.223871, 0.420541, 7.0], [6.244378, 13.537867, 9.082284], [4.652864, 12.052547, 9.082284], [4.666336, 11.211467, 7.0], [6.30543, 9.726146, 7.0], [3.013771, 13.537867, 9.082284], [11.114078, 12.052547, 9.082284], [11.12755, 11.211467, 7.0], [3.074823, 9.726146, 7.0], [8.116678, 11.414272, 18.662599], [9.527663, 12.965207, 16.859172], [10.186888, 11.026539, 16.403521], [9.527663, 12.965207, 14.689362], [10.186888, 11.026539, 14.23371], [8.116678, 11.414272, 12.430284], [4.635485, 10.251072, 18.662599], [6.04647, 11.802006, 16.859172], [6.705695, 9.863338, 16.403521], [6.04647, 11.802006, 14.689362], [6.705695, 9.863338, 14.23371], [4.635485, 10.251072, 12.430284], [7.364919, 7.924671, 18.662599], [8.775904, 9.475605, 16.859172], [9.435129, 7.536937, 16.403521], [8.775904, 9.475605, 14.689362], [9.435129, 7.536937, 14.23371], [7.364919, 7.924671, 12.430284], [10.846113, 9.087871, 18.662599], [2.565276, 10.638806, 16.859172], [3.224501, 8.700138, 16.403521], [2.565276, 10.638806, 14.689362], [3.224501, 8.700138, 14.23371], [10.846113, 9.087871, 12.430284], [3.883726, 6.76147, 18.662599], [5.294711, 8.312404, 16.859172], [5.953936, 6.373736, 16.403521], [5.294711, 8.312404, 14.689362], [5.953936, 6.373736, 14.23371], [3.883726, 6.76147, 12.430284], [6.613161, 4.435069, 18.662599], [8.024145, 5.986003, 16.859172], [8.68337, 4.047335, 16.403521], [8.024145, 5.986003, 14.689362], [8.68337, 4.047335, 14.23371], [6.613161, 4.435069, 12.430284], [10.094354, 5.598269, 18.662599], [1.813518, 7.149204, 16.859172], [2.472743, 5.210536, 16.403521], [1.813518, 7.149204, 14.689362], [2.472743, 5.210536, 14.23371], [10.094354, 5.598269, 12.430284], [3.131967, 3.271868, 18.662599], [4.542952, 4.822802, 16.859172], [5.202177, 2.884135, 16.403521], [4.542952, 4.822802, 14.689362], [5.202177, 2.884135, 14.23371], [3.131967, 3.271868, 12.430284], [5.861402, 0.945467, 18.662599], [7.272387, 2.496401, 16.859172], [7.931611, 0.557733, 16.403521], [7.272387, 2.496401, 14.689362], [7.931611, 0.557733, 14.23371], [5.861402, 0.945467, 12.430284], [9.342595, 2.108667, 18.662599], [1.061759, 3.659602, 16.859172], [1.720984, 1.720934, 16.403521], [1.061759, 3.659602, 14.689362], [1.720984, 1.720934, 14.23371], [9.342595, 2.108667, 12.430284], [5.387244, 13.740674, 18.662599], [3.791193, 1.333201, 16.859172], [7.457453, 13.35294, 16.403521], [3.791193, 1.333201, 14.689362], [7.457453, 13.35294, 14.23371], [5.387244, 13.740674, 12.430284], [11.597872, 12.577473, 18.662599], [0.31, 0.17, 16.859172], [3.97626, 12.18974, 16.403521], [0.31, 0.17, 14.689362], [3.97626, 12.18974, 14.23371], [11.597872, 12.577473, 12.430284]]}, "relaxed": {"symbols": ["P", "P", "P", "P", "P", "P", "P", "P", "P", "P", "P", "P", "P", "P", "P", "P", "P", "P", "P", "P", "P", "P", "P", "P", "P", "P", "P", "P", "P", "P", "P", "P", "P", "P", "P", "P", "Cl", "Zr", "N", "N", "Zr", "Cl", "Cl", "Zr", "N", "N", "Zr", "Cl", "Cl", "Zr", "N", "N", "Zr", "Cl", "Cl", "Zr", "N", "N", "Zr", "Cl", "Cl", "Zr", "N", "N", "Zr", "Cl", "Cl", "Zr", "N", "N", "Zr", "Cl", "Cl", "Zr", "N", "N", "Zr", "Cl", "Cl", "Zr", "N", "N", "Zr", "Cl", "Cl", "Zr", "N", "N", "Zr", "Cl", "Cl", "Zr", "N", "N", "Zr", "Cl", "Cl", "Zr", "N", "N", "Zr", "Cl", "Cl", "Zr", "N", "N", "Zr", "Cl"], "cell": [[9.691821, 0.0, 0.0], [3.007035, 13.958407, 0.0], [0.0, 0.0, 25.757107]], "positions": [[9.557572, 8.880242, 9.084757], [7.948996, 7.401736, 9.08062], [7.981821, 6.553032, 7.002209], [9.600615, 5.080821, 7.004355], [9.633179, 4.225495, 9.083107], [8.020417, 2.752775, 9.084031], [8.05614, 1.90043, 7.003916], [9.674502, 0.426634, 7.004276], [6.32908, 8.882122, 9.084682], [4.720519, 7.405187, 9.080536], [4.751763, 6.55075, 7.001943], [6.370963, 5.078937, 7.000354], [6.403167, 4.228446, 9.075285], [4.791663, 2.753678, 9.086166], [4.823823, 1.900048, 7.005849], [6.444163, 0.428894, 7.003892], [9.485355, 13.530701, 9.083002], [7.873095, 12.057696, 9.075519], [7.907369, 11.2054, 7.0], [9.526657, 9.733677, 7.003474], [3.099667, 8.879559, 9.086916], [11.178225, 7.403777, 9.086713], [1.520754, 6.552659, 7.004497], [3.139446, 5.078754, 7.003243], [3.172493, 4.229663, 9.083375], [1.561363, 2.751492, 9.085327], [1.59483, 1.899348, 7.005163], [3.212778, 0.426224, 7.002096], [6.257461, 13.534102, 9.07872], [4.642814, 12.059334, 9.085998], [4.676116, 11.203942, 7.004972], [6.296313, 9.732229, 7.003864], [3.024445, 13.535005, 9.085273], [11.102925, 12.054621, 9.080324], [11.138757, 11.207016, 7.002416], [3.064033, 9.731221, 7.005369], [8.118295, 11.411775, 18.75709], [9.525414, 12.969034, 16.953372], [10.194865, 11.010722, 16.498668], [9.519778, 12.980685, 14.783583], [10.188077, 11.021179, 14.330967], [8.116617, 11.415148, 12.52904], [4.637222, 10.249804, 18.756718], [6.043815, 11.805716, 16.952919], [6.713013, 9.847888, 16.498641], [6.038447, 11.817737, 14.783813], [6.706882, 9.859269, 14.32992], [4.6349, 10.253299, 12.523944], [7.366527, 7.922135, 18.757072], [8.773478, 9.479208, 16.953132], [9.443315, 7.52103, 16.498786], [8.767564, 9.490241, 14.783401], [9.437873, 7.531243, 14.33065], [7.362753, 7.928328, 12.52819], [10.846855, 9.085422, 18.756845], [2.564116, 10.643148, 16.953102], [3.232628, 8.684833, 16.498312], [2.557742, 10.654332, 14.783194], [3.22742, 8.696064, 14.328474], [10.845256, 9.09102, 12.52568], [3.885488, 6.760172, 18.756707], [5.291935, 8.316157, 16.952927], [5.961203, 6.358013, 16.498718], [5.286821, 8.327374, 14.783837], [5.955119, 6.368971, 14.331038], [3.880355, 6.763305, 12.52652], [6.614763, 4.432578, 18.757071], [8.021885, 5.989686, 16.953172], [8.691674, 4.031691, 16.498524], [8.015675, 6.001573, 14.783394], [8.68587, 4.042576, 14.329793], [6.612764, 4.437217, 12.530363], [10.095103, 5.595798, 18.756872], [1.812428, 7.153751, 16.953382], [2.480645, 5.195203, 16.498312], [1.806264, 7.165239, 14.784055], [2.474604, 5.207258, 14.328885], [10.091823, 5.602362, 12.525884], [3.133697, 3.270584, 18.756686], [4.540045, 4.826332, 16.952641], [5.209642, 2.868483, 16.498769], [4.534429, 4.837684, 14.783374], [5.205063, 2.878712, 14.330558], [3.131209, 3.273285, 12.527191], [5.863016, 0.942941, 18.757107], [7.270148, 2.500109, 16.953393], [7.939681, 0.541996, 16.498666], [7.264581, 2.511714, 14.783897], [7.933017, 0.553305, 14.329807], [5.859254, 0.949385, 12.524716], [9.343343, 2.106209, 18.756862], [1.060591, 3.664112, 16.953248], [1.728735, 1.705441, 16.498534], [1.054773, 3.674954, 14.783323], [1.722478, 1.716346, 14.329648], [9.341869, 2.11069, 12.524591], [5.388986, 13.739374, 18.756687], [3.788391, 1.336783, 16.952642], [7.465101, 13.337366, 16.498579], [3.782764, 1.348265, 14.783769], [7.460352, 13.348666, 14.330072], [5.383598, 13.7438, 12.527239], [11.598618, 12.574983, 18.75684], [0.30866, 0.174415, 16.953194], [3.984268, 12.174185, 16.498343], [0.30227, 0.185275, 14.783586], [3.979288, 12.185033, 14.329544], [11.595468, 12.581335, 12.528953]]}}, "run_times": ["r²SCAN+rVV10 relaxation of a free sheet in VASP, on 10×7 k-points (4 atoms): 327 s on 16 vCPUs (Intel Xeon).", "r²SCAN and HSE06 bands of a free sheet in VASP, on 14×10 k-points (4 atoms): 232 s on 16 vCPUs (AMD EPYC).", "r²SCAN bands of a free sheet with spin–orbit coupling in VASP, on 42×30 k-points (4 atoms): 852 s on 16 vCPUs (AMD EPYC).", "r²SCAN+rVV10 relaxation of a free sheet in VASP, on 9×9 k-points (6 atoms): 599 s on 16 vCPUs (AMD EPYC).", "r²SCAN and HSE06 bands of a free sheet in VASP, on 18×18 k-points (6 atoms): 616 s on 16 vCPUs (AMD EPYC).", "r²SCAN bands of a free sheet with spin–orbit coupling in VASP, on 36×36 k-points (6 atoms): 454 s on 16 vCPUs (AMD EPYC).", "r²SCAN+rVV10 search for the stack's spacing in VASP, on 3×2 k-points (108 atoms): 2,527 s on 60 vCPUs (Intel Xeon).", "r²SCAN+rVV10 relaxation of the stack in VASP, on 3×2 k-points (108 atoms): 2,256 s on 60 vCPUs (Intel Xeon).", "r²SCAN+rVV10 energy and dipole of the stack in VASP, on 3×2 k-points (108 atoms): 1,077 s on 60 vCPUs (Intel Xeon).", "r²SCAN+rVV10 energy and dipole of the stack's lower sheet in VASP, on 3×2 k-points (36 atoms): 638 s on 60 vCPUs (AMD EPYC).", "r²SCAN+rVV10 energy and dipole of the stack's upper sheet in VASP, on 3×2 k-points (72 atoms): 1,027 s on 60 vCPUs (Intel Xeon)."]}